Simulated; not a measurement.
{"formula": "Pd2MnSn", "space_group": "Fm-3m", "property": "Raman spectrum", "method": {"name": "harmonic modes at Γ, from force constants by displacements in r²SCAN", "program": "The DFT code, with our own scripts for the modes and their symmetries", "known_error": "In our tests on 8 metals, half of 23 measured Raman lines were met within 2.1%, but three were 13 to 15% off."}, "notes": ["The lines' areas aren't calculated.", "Scattering by magnons is left out.", "The k-points can move a metal's low modes far: in our tests a denser mesh raised one by half in one metal, and made a large imaginary one real in another.", "The values leave out spin–orbit coupling.", "The remaining notes are on the crystal's structure and ground state.", "r²SCAN can give a metal moments that are too large, or that the real one lacks, and can choose the wrong order."], "caution": "Some of these results are doubtful; see the notes after them.", "structure": {"cell": {"a": 6.39}, "sites": [["Pd", "8c", 0.25, 0.25, 0.25], ["Mn", "4a", 0, 0, 0], ["Sn", "4b", 0.5, 0.5, 0.5]], "relaxed_in": "r²SCAN", "starting_structure": "a measured one from the Crystallography Open Database"}, "values": {"lines_allowed_by_symmetry": 1, "strongest_line_cm-1": 103, "strongest_line_percent_of_area": null, "strongest_line_efficiency_1e-9_per_cm_per_sr": null, "total_efficiency_1e-9_per_cm_per_sr": null, "lines": [{"frequency_cm-1": 103, "symmetry": "T2g", "kinetic_energy_and_motion": "Pd 100%"}], "optical_modes_by_where_symmetry_allows_them": {"Raman": "T2g", "infrared": "2T1u"}}, "ground_state": {"method": "r²SCAN", "program": "dft", "energy_above_hull_meV_per_atom": 0, "magnetic_order": "ferromagnetic"}, "notes_on_the_results": {"notes": ["In r²SCAN the crystal has no gap, so any laser would be in resonance.", "A separate calculation of its harmonic spectrum, by frozen waves, found no imaginary mode at its own wavevectors."]}, "run_times": {"this_property": ["r²SCAN finite-difference Γ-point phonons with their ground state (4 atoms, 15×15×15 k-mesh, spin-polarised): 92 s on 16 vCPUs (AMD EPYC)."]}}